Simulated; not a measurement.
{"formula": "LiGdTe2", "space_group": "R-3m", "property": "magnetocrystalline anisotropy and orbital moments", "method": {"name": "r²SCAN with spin–orbit coupling, in the projected form, by second variation, and then self-consistently", "program": "dft", "known_error": "On insulators of Gd and Eu in our tests, the results that passed our checks missed the measured anisotropy by up to 0.4 meV for each such atom. r²SCAN has no unique form for spins that can tilt. On 60 random magnets with small cells, in the DFT code but with older PAW data and coarser k-meshes, the spin–orbit part in its multicollinear form, which we trust less, differed from the projected form's by a median of 21%, and had the other sign for 6."}, "notes": ["These values belong to the calculated collinear order, which may well not be the real one, and another order would have others.", "A half-filled f shell has next to no orbital moment, so its own anisotropy is small. In our tests on gadolinium and on compounds of it and of europium, the results that passed our checks missed the measured anisotropy by up to 0.4 meV for each such atom in insulators, in r²SCAN, and by up to 1.8 in metals, in PBEsol.", "The anisotropy is for 0 K, and includes the dipolar energy. We haven't tested the orbital moments against measurements.", "The remaining notes are on the crystal's structure and ground state.", "The gap in r²SCAN+rVV10 is typically 20 to 30% too narrow, by our tests.", "With spin–orbit coupling a gap in r²SCAN+rVV10 is usually too narrow, so it needn't be nearer the real one than the gap without.", "r²SCAN+rVV10 can choose the wrong magnetic order, or give one to a crystal that really has none."], "values": {"anisotropy_constant_MJ_per_m3": 0.081, "anisotropy_energy_meV_per_magnetic_atom": 0.059, "easy_axis": "[0.36 0.72 1]", "hard_axis": "[0.50 1 −0.02]", "direction_is_clear_of_the_known_error": false, "orbital_moments_μB": {"spins along [0.36 0.72 1]": {"Gd": 0.022}, "spins along a": {"Gd": 0.021}}}, "structure": {"cell": {"a": 4.359, "c": 21.055}, "sites": [["Li", "3a", 0, 0, 0], ["Gd", "3b", 0, 0, 0.5], ["Te", "6c", 0, 0, 0.2524]], "relaxed_in": "r²SCAN+rVV10", "starting_structure": "a calculated one, made by putting other elements into a structure from the Materials Project or the Crystallography Open Database and relaxing it with the learned potential PET-OMat"}, "ground_state": {"method": "r²SCAN+rVV10", "program": "dft", "energy_above_hull_meV_per_atom": 0, "magnetic_order": "antiferromagnetic"}, "notes_on_the_results": {"notes": ["In the calculated order, spins are opposed in 2/3 of the Gd–Gd pairs at 4.36 Å. The real crystal's pattern can be another.", "Spin–orbit coupling is added to the collinear state by second variation, and then self-consistently. In r²SCAN the spin moments within atomic spheres are Gd ±7.02 μB. Without spin–orbit coupling, and on a rough k-mesh, the gap is about 1.3 eV. With the coupling, the narrowest in the self-consistent runs is 1.03 eV.", "The easiest direction comes out as [0.36 0.72 1]. Spins along a cost 0.059 meV per magnetic atom more, and along [0.50 1 −0.02], the hardest, 0.313. The barrier between the first two is K = 0.081 MJ/m³, to within about 0.001 from the k-points and their smearing. K is less than semilocal functionals can miss by for half-filled f shells, so which direction is easier isn't settled. The order has less symmetry than the crystal, and this is for the domain whose spins are reversed by the shortest step along [110] and kept by that along a.", "In meV per magnetic atom, the energy along a less that along [0.36 0.72 1] is made of +0.097 from spin–orbit coupling in second variation, −0.003 from making it self-consistent and −0.036 from the dipolar fields between the atoms (without a sample's shape). Half the change in each element's spin–orbit energy is Li +0.000, Gd +0.066, Te +0.034. That splits what two elements cause together equally between them, and would add up to the first part if second order were exact.", "Orbital moments are means over a site's atoms, projected on orthogonalised (Löwdin) atomic orbitals, in second variation, and positive where parallel to the atom's spin.", "The dipolar part is summed over the spin density of the run without spin–orbit coupling. It leaves out each atom's field on itself, taking an atom to be all the points that lie nearest to it.", "In its projected form, r²SCAN sees the spin density only along the direction that is being tested, so a tilt of the spins away from that direction has no exchange field.", "The finest k-mesh has 384 points, with a smearing of 0.05 eV. The directions are compared by their free energies at that smearing. The PAW data and the cutoff, of 429 eV, are the defaults of the DFT code."]}, "run_times": {"this_property": ["r²SCAN single point (8 atoms, 48 k-points, spin-polarised): 4 s on 16 vCPUs (Intel Xeon).", "NumPy and SciPy, dipolar sum over the spin density: 2 s on 16 vCPUs (Intel Xeon).", "r²SCAN single point with force-theorem magnetic anisotropy, continued from the converged state, 2 runs (8 atoms, 48 k-points, spin-polarised): 13 s and 31 s (384-point k-mesh for the non-self-consistent bands) on 16 vCPUs (Intel Xeon).", "r²SCAN+SOC single point, 4 runs (8 atoms, 384 k-points, non-collinear): 46 to 52 s each on 16 vCPUs (Intel Xeon), summing to 3.2 min.", "Together these used 65 vCPU-minutes."]}}